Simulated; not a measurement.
{"step": "Ir(acac)(CO)* → Ir(CO)* + acac*", "abbreviations": {"acac": "acetylacetonate, C5H7O2"}, "face": "Ir(100)", "about": "Part of a network of reactions for the thermal atomic layer deposition of Ir on itself. The slab was cut from the crystal at rev-vdW-DF2's lattice (a = 3.859 Å), and is 7.7 Å thick, with its lowest 60% of atoms held. In rev-vdW-DF2 its surface energy is 22% above that of the lowest face that was tried, (111). In rev-vdW-DF2's tests of this slab with Cl, CO and an adatom, a finer k-mesh than the energies' moved an energy of adsorption by up to 0.009 eV (0.5%), a wider cell (where the site was the same) by 0.02 eV (0.9%), and more held layers by 0.06 eV (3.3%), where the percentages are of those energies' mean size. This face is as it was cut. A real clean Ir(100) takes on a denser, nearly hexagonal top layer, which many adsorbates undo, and which wasn't calculated.", "method": "Plane-wave PAW DFT in our DFT code. rev-vdW-DF2 made the structures and vibrations, from starts that learned potentials proposed, and r²SCAN+rVV10, optB88-vdW and RPBE are single points on those structures. optB88-vdW is close kin to rev-vdW-DF2, so their agreement shows little, and RPBE has no dispersion, so it binds large fragments too weakly. A star marks what is adsorbed. Each fragment is alone in its cell on a clean face, where a film that grows is crowded and rough. Energies are electronic, with no zero-point energy unless they say so. The slab is Ir125, with its lowest 75 atoms held, in a cell of 1.86 nm² by 25 Å, with a dipole correction. Its k-mesh is 2×2 shifted for structures and 3×3 shifted for energies, which are extrapolated from a Gaussian smearing of 0.2 eV. Each energy had a search for lower electronic states. rev-vdW-DF2's also tested for a magnet, and the other methods have spin only where it found one. Wavenumbers are with the slab held still, so by the reduced mass the stretch of a bond to one of its atoms is too low, by up to about half where that atom is much the lighter. Reactants and products are each at their lowest found, and apart, from runs that aren't among those timed here. Atoms count as bonded within 1.22 times the sum of their covalent radii plus 0.1 Å, and hollows of different stacking aren't told apart.", "search": "The learned potential PET-MAD began 32 scans, and refined the lowest, which it also tried at 24 other places. Another learned potential climbed from 32 copies of the lowest tops. DFT tried 3 of the lowest paths, and a lower one may exist. Moves between sites and conformers are taken to be faster than the step. One calculator jumped between all these structures, which is the likely cause of any warning on its trajectory's energy.", "known_errors": ["Against 15 barriers of small molecules on Ru, Rh, Ir and NiAl, derived from measurements (three are those of functionals that match molecular beams, one of them RPBE), the mean absolute error was 0.41 eV (46% of the mean size) in rev-vdW-DF2, 0.50 (55%) in r²SCAN+rVV10, 0.35 (39%) in optB88-vdW and 0.16 (18%) in RPBE. On average rev-vdW-DF2 put the 7 from the gas 0.56 eV (77%) too low, the 5 splittings on the surface 0.29 eV (31%) too low and the 3 recombinations 0.28 eV (22%) too high. In rev-vdW-DF2, 29 differences between them of over 0.2 eV (0.87 on average) were 58% off, and 86% had the right sign. So rev-vdW-DF2 missed our pass mark (0.2 eV and 25%, with differences under 50% off and 85% right in sign). RPBE met it. Trends between faces are barely tested. No measured case had a halogen, a precursor or a large ligand, or was on Mo or a silicide.", "In all 26 whole reactions that were checked against tabulated enthalpies (of metal halides, carbonyls and RuO₄), all four methods put the way from the gaseous precursor to the film too far uphill, by a mean 1.6 to 1.9 eV a molecule (47% to 57% of the mean size). Their spread doesn't show this error, and how it's shared among the steps is unknown.", "A random 162 steps were searched again on PET-MAD alone, about three times as hard and from another seed. In rev-vdW-DF2 its top was over 0.1 eV lower (about 14% of a typical barrier) in 24, and that much higher in 11. Only 10 of the lower ones were converged saddles that lead to the products, and those were at most 0.5 eV lower.", "As a test of the program alone, VASP made r²SCAN+rVV10 single points on the same structures for 1099 steps of smaller fragments without spin. Its barriers differed from our DFT code's by a mean 0.004 eV (0.6% of their mean size), and by at most 0.03."], "outcome": "The top is a saddle that was converged on DFT's forces, with a negative curvature along its mode. DFT relaxations from its two sides gave the structures before and after it. Those could stop at 0.05 eV/Å, so either may be a shelf and no true minimum. The saddle's mode hardly changes the reacting Ir–O distance, so it's mainly another motion, such as a turn, a slide or an approach to the slab.", "top_above_the_reactants_eV": {"rev-vdW-DF2": 0.69, "r²SCAN+rVV10": 0.74, "optB88-vdW": 0.6, "RPBE": 0.57, "range": "0.17 eV, 26% of their mean size (0.14 eV without RPBE)"}, "reaction_energy_eV": {"rev-vdW-DF2": -0.05, "r²SCAN+rVV10": -0.01, "optB88-vdW": -0.06, "RPBE": -0.18, "range": "0.17 eV, of values near zero (0.05 eV without RPBE)", "signs": "too near zero to tell"}, "rates": {"about": "By transition-state theory, at kT/h over the highest in free energy of the top and the two sides, with no tunnelling, diffusion or count of equivalent paths. Where two fragments meet, a constant is per site, and is to be multiplied by both coverages. The adsorbate's atoms vibrate harmonically on a rigid slab, with imaginary modes and those under 50 cm⁻¹ raised to that, which understates the entropy of what is loosely bound.", "°C": [200, 300, 400], "forward": {"rev-vdW-DF2_zero_point_change_to_the_top_eV": -0.02, "rev-vdW-DF2_prefactor_over_the_top_at_300_°C_per_s": "2.4e+13", "log10_rate_constant_per_s": {"rev-vdW-DF2": [6.1, 7.4, 8.3], "r²SCAN+rVV10": [5.7, 7.1, 8.0], "optB88-vdW": [7.1, 8.2, 9.0], "RPBE": [7.4, 8.5, 9.3], "range": [1.7, 1.4, 1.3], "range_without_RPBE": [1.4, 1.1, 1.0]}}, "backward": {"rev-vdW-DF2_zero_point_change_to_the_top_eV": -0.01, "rev-vdW-DF2_prefactor_over_the_top_at_300_°C_per_s": "1.6e+13", "log10_rate_constant_per_s": {"rev-vdW-DF2": [5.4, 6.8, 7.8], "r²SCAN+rVV10": [5.4, 6.8, 7.7], "optB88-vdW": [6.2, 7.5, 8.4], "RPBE": [5.3, 6.7, 7.7], "range": [0.9, 0.8, 0.7], "range_without_RPBE": [0.8, 0.7, 0.7]}}}, "in_rev-vdW-DF2": {"apart": {"Ir(acac)(CO)*": "Ir to 4 Ir; C to 1 Ir (×2); O to 1 Ir (×2); C to 2 Ir", "Ir(CO)*": "Ir to 4 Ir", "acac*": "C to 1 Ir (×2); O to 1 Ir (×2); C to 2 Ir"}, "along_the_path": {"before": {"eV_against_the_top_on_the_structures_mesh": -0.35, "parting_Ir1–O7_Å": 2.14, "bonded": "Ir to 4 Ir; C to 1 Ir; O to 1 Ir"}, "top": {"eV_against_the_top_on_the_structures_mesh": 0.0, "parting_Ir1–O7_Å": 2.41, "bonded": "Ir to 4 Ir; C to 1 Ir; O to 2 Ir"}, "after": {"eV_against_the_top_on_the_structures_mesh": -0.22, "parting_Ir1–O7_Å": 3.46, "bonded": "Ir to 4 Ir; O to 1 Ir; C to 1 Ir (×2); O to 2 Ir"}}, "at_the_top": {"bonds_to_the_slab_Å": {"Ir1–Ir(s)": [2.6, 2.61, 2.63, 2.67], "C8–Ir(s)": [2.15], "O15–Ir(s)": [2.13, 2.22]}, "own_bonds_Å": {"C2–C6": 1.51, "C6–O7": 1.25, "C6–C8": 1.5, "C8–C10": 1.48, "C10–C11": 1.51, "C10–O15": 1.35, "Ir1–C16": 1.86, "C16–O17": 1.16}, "bader_charge_e": -0.4, "bader_charges_e": {"Ir1": 0.28, "C2": -0.0, "C6": 0.87, "O7": -1.09, "C8": -0.12, "C10": 0.55, "C11": 0.03, "O15": -1.0, "C16": 0.92, "O17": -1.1}, "work_function_eV": {"clean": 5.81, "with_it": 5.25}, "d_band_centre_of_the_bonded_atoms_when_clean_eV": -2.03, "largest_move_of_a_slab_atom_Å": 0.09, "wavenumbers_cm-1": "50i 35 58 79 93 96 103 128 137 152 174 186 206 229 232 296 380 384 436 448 457 493 526 581 622 778 836 931 955 971 982 998 1128 1134 1220 1328 1343 1353 1395 1407 1413 1415 1504 1963 2898 2924 2983 3000 3004 3043 3052", "structure_Å": "Ir1 0.00 0.00 1.80; C2 -2.23 2.34 3.33; H3 -2.34 2.83 4.32; H4 -3.13 2.56 2.74; H5 -2.14 1.26 3.48; C6 -0.98 2.89 2.69; O7 0.09 2.24 2.69; C8 -1.18 4.28 2.15; H9 -2.14 4.66 2.53; C10 -0.25 5.43 2.08; C11 -0.42 6.54 3.09; H12 -0.07 6.15 4.07; H13 -1.47 6.84 3.19; H14 0.19 7.42 2.83; O15 1.02 5.27 1.64; C16 -0.65 -1.13 3.13; O17 -1.03 -1.88 3.93; Ir(s) -1.38 -1.48 0.06; Ir(s) -1.41 1.25 0.00; Ir(s) 1.37 -1.44 0.07; Ir(s) 1.40 1.27 0.00; Ir(s) -1.41 3.97 0.04; Ir(s) 1.39 6.78 0.06; Ir(s) 1.39 3.91 0.04"}}, "notes": ["Whatever has over nine atoms other than H is in a wider cell than the rest. Each energy is taken against its own cell's clean slab."], "run_times": ["a search for a fragment's poses with the learned potential PET-MAD (142 atoms): 2,333 s on 16 vCPUs (Intel Xeon).", "a search for a step's saddles with the learned potential PET-MAD (142 atoms): 3,056 s on 16 vCPUs (AMD EPYC).", "rev-vdW-DF2 search for a saddle and its ends in our DFT code, with the learned potential PET-MAD choosing the steps, 2 runs (142 atoms): 2,737 to 4,599 s each on 16 vCPUs (Intel Xeon).", "rev-vdW-DF2 relaxation of a slab in our DFT code (125 atoms): 186 s on 16 vCPUs (Intel Xeon).", "a run of our DFT code that needed more memory, 2 runs (125 to 142 atoms): 450 to 1,200 s each on 16 vCPUs (Intel Xeon).", "rev-vdW-DF2 single point on a slab in our DFT code, with a search for lower electronic states, 2 runs (125 to 142 atoms): 728 to 863 s each on 32 vCPUs (AMD EPYC, Intel Xeon).", "r²SCAN+rVV10 single point on a slab in our DFT code, with a search for lower electronic states, 2 runs (125 to 142 atoms): 405 to 690 s each on 16 vCPUs (AMD EPYC).", "optB88-vdW single point on a slab in our DFT code, with a search for lower electronic states, 2 runs (125 to 142 atoms): 155 to 223 s each on 16 vCPUs (AMD EPYC).", "RPBE single point on a slab in our DFT code, with a search for lower electronic states, 2 runs (125 to 142 atoms): 231 to 434 s each on 16 vCPUs (Intel Xeon).", "rev-vdW-DF2 single point on a slab in our DFT code, with a search for lower electronic states (125 atoms): 291 s on 16 vCPUs (Intel Xeon).", "searches for saddles and their ends with a learned potential, and not DFT (142 atoms): 29 s on one shared H100.", "rev-vdW-DF2 force constants of an adsorbate by finite differences in our DFT code, 3 runs (142 atoms): 1,500 to 2,357 s each on 16 vCPUs (AMD EPYC, Intel Xeon)."]}